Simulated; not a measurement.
{"formula": "V0.9Ti0.1O2", "space_group": "Pnma", "property": "random alloy", "of": {"alloy": "V1-xTixO2", "x": 0.1}, "method": {"name": "r²SCAN+U (U = 1 eV on V and 1.4 eV on Ti) on a special quasirandom cell of 60 atoms, at 0 K and without the entropy of mixing; the gap is HSE06's without spin–orbit coupling, from that cell's highest filled level to its lowest empty one", "program": "The DFT code, and icet 4.0 for the arrangement", "known_error": "In our tests on seven magnetic oxides of Ti or V, HSE06's gap was 0.9 to 2.2 eV wider than the measured one."}, "notes": ["The gap is that of one small arrangement, whose outermost levels may lie on a few atoms, so it can differ in a larger cell.", "In our tests two codes' mixing energies differed by up to 1.3 meV per atom, which here would be 0.04 eV in the interaction parameter.", "HSE06 can hold up the moments of an open d shell, and open a false gap in a compound that is really a metal, or make a real gap far too wide.", "r²SCAN+U can choose the wrong magnetic order for an end member, or give one to a crystal that really has none.", "The cell holds only 2 Ti atoms, so it is a rough stand-in for a random alloy.", "The distances are means over each shared site's 6 nearest atoms.", "The formation energy is relative to V's fitted energy, Ti's fitted energy and O₂'s fitted energy.", "The TiO₂ on the hull lies 8 meV per atom below its usual form, which is in space group P4_2/mnm (COD 9001681)."], "caution": "Some of these results are doubtful; see the notes after them.", "structure": {"cell": {"a": 9.213, "b": 3.013, "c": 4.673}, "sites": [[{"V": 0.9, "Ti": 0.1}, "4c", 0.1357, 0.25, -0.0267], ["O", "4c", 0.2752, 0.25, 0.2864], ["O", "4c", 0.4619, 0.25, 0.6963]], "relaxed_in": "r²SCAN+U", "starting_structure": "one between the relaxed VO2 and TiO2, both begun in the structure of VO2, which is a measured one from the Crystallography Open Database"}, "values": {"band_gap_eV": 2.43, "mixing_energy_meV_per_atom": -19.0, "interaction_parameter_eV_per_shared_site": -0.634, "formation_energy_eV_per_atom": -2.489, "net_spin_moment_μB_per_atom": 0.3, "mean_sizes_of_spin_moments_in_atomic_spheres_μB": {"V": 0.8}, "density_g_per_cm3": 4.23, "volume_Å3_per_atom": 10.81, "volume_above_vegards_law_percent": 0.5, "mean_nearest_neighbour_distances_Å": {"V–O": 1.94, "Ti–O": 1.96}}, "ground_state": {"method": "r²SCAN+U", "program": "dft", "energy_above_hull_meV_per_atom": 60}, "notes_on_the_results": {"notes": ["Among measured and predicted phases the hull is of VO2 (P2_1/c) and TiO2 (I4_1/amd), and lies 79 meV per atom below the end members in this structure, from which the mixing energy is taken.", "The cell's spins were started in the ferromagnetic order that was found for VO2, with its ions' orbitals filled as in the end members. No other start was tried, so a lower state may exist, and a real alloy's spins may be disordered. The mixing energy is taken from each end member's own lowest state, which for TiO2 has no moments.", "A U can give moments to a compound with one d electron that really has none, as it does the metal SrVO₃, and VO₂, whose ions really pair. An end member here has similarly small moments, so the alloy's values may share that doubt.", "The structure is the supercell's average, in VO2's symmetry, and the atoms lie up to 0.08 Å from its sites. A learned potential took the relaxation's first steps, and DFT finished it."]}, "run_times": {"this_property": ["r²SCAN+U single point, 29 runs (12 atoms): from 8 s (36 k-points, spin-polarised, light settings) to 39 s (216 k-points, spin-polarised, light settings) on 4 vCPUs (AMD EPYC), summing to 8.5 min.", "r²SCAN+U single point, 22 runs (spin-polarised): from 7 s (24 atoms, 80 k-points, light settings) to 41 s (12 atoms, 704 k-points) on 16 vCPUs (AMD EPYC), summing to 6.1 min.", "r²SCAN+U single point (60 atoms, 175 k-points, spin-polarised): 8.1 min on 32 vCPUs (AMD EPYC).", "r²SCAN+U search for the lowest filling of the orbitals, 4 runs (12 atoms, 30 k-points, spin-polarised, light settings): 10 s to 2.8 min each on 4 vCPUs (AMD EPYC), summing to 3.8 min.", "r²SCAN+U relaxation, 5 runs (spin-polarised): from 15 s (12 atoms, 140 k-points, 10 steps) to 25 min (60 atoms, 72 k-points, 7 steps) on 16 vCPUs (AMD EPYC), summing to 27 min.", "r²SCAN+U relaxation (12 atoms, 64 k-points, 6 steps): 11 s on 4 vCPUs (AMD EPYC).", "r²SCAN+U single point with band energies, 7 runs (12 atoms): from 7 s (270 k-points, bands at 99 k-points) to 32 s (704 k-points, bands at 484 k-points, spin-polarised) on 16 vCPUs, summing to 2.1 min.", "r²SCAN+U single point with band energies, 2 runs (12 atoms, 270 k-points): 10 s (bands at 7 k-points) and 11 s (bands at 12 k-points) on 4 vCPUs (AMD EPYC).", "r²SCAN+U single point with band energies, 3 runs (60 atoms, 175 k-points, spin-polarised): from 10 min (bands at 37 k-points) to 14 min (bands at 155 k-points) on 32 vCPUs (AMD EPYC), summing to 35 min.", "The learned potential PET-MAD, first guess at the structure, which DFT may not use (12 atoms): 11 s on 4 vCPUs (AMD EPYC).", "The learned potential PET-OMat, relaxations of the shaken end members, with the choice of their supercell (60 atoms): 34 s on 4 vCPUs (AMD EPYC).", "icet and the learned potential PET-OMat, search for a special quasirandom structure, and its relaxation to start DFT from (60 atoms): 30 s on 4 vCPUs (AMD EPYC).", "r²SCAN+U relaxation, unconverged (60 atoms, 72 k-points, spin-polarised, 6 steps): 51 min on 16 vCPUs (AMD EPYC).", "HSE06 single point with band energies (60 atoms, 12 k-points, bands at 2 k-points, spin-polarised): 3.8 min on 32 vCPUs (AMD EPYC).", "Together these used 49 vCPU-hours.", "Its runs, timed or not, include those on its pure end members."]}}